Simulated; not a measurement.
{"title": "A matched pair for the selective deposition of HfO₂: Hf(NMe₂)₄, with SiMe₂Cl₂ as the inhibitor, on W(110) and on Si₃N₄", "precursor": "Hf(NMe₂)₄ [tetrakis(dimethylamido)hafnium]", "inhibitor": "SiMe₂Cl₂ [dichlorodimethylsilane]", "series": ["Selective deposition: each precursor, after SiMe₂Cl₂ [dichlorodimethylsilane], on two surfaces. The first is bare W(110), and the second is amorphous Si₃N₄ with 4.3 NH₂ and 4.3 NH per nm²", "Selective deposition: Hf(NMe₂)₄ [tetrakis(dimethylamido)hafnium], after each inhibitor, on two surfaces. The first is bare W(110), and the second is amorphous Si₃N₄ with 4.3 NH₂ and 4.3 NH per nm²"], "method": "Plane-wave PAW DFT, on periodic slabs. Learned potentials quenched any glass and proposed the poses and paths, and r²SCAN+rVV10 refined the lowest, so it gives the structures, bond lengths and charges. The other functionals' energies are single points on those structures, with hybrids only where the slab has a gap. A lower pose or path may exist, and only a few sorts of first reaction were searched. On a layer those were up to three sorts at what is left of the surface, and one attack on the inhibitor.", "known_errors": "Such calculations failed our test of whether they predict a measured selectivity. A kinetic rule, which we fixed beforehand, turned their energies into a call of growth on one surface, on the other, or with no selectivity. It was right for 22 of 50 published cases (44%), where always saying “no selectivity” is right for 25. Of the 25 selective cases it got 6 and had 3 backwards, and it called 9 of the other 25 selective. Where all the functionals agreed it was right for 19 of 38. On 24 further cases it got 11, as does that same guess. This tests the slabs, the energies and that rule together, and says nothing of any one energy's accuracy. The simpler comparisons of rates that are given here weren't tested themselves, and neither they nor the methods' agreement should be read as a forecast of whether or where a film grows. Each surface is one small, ideal patch, which is taken to stay as it is. A rate is that of the most reactive site that was found, however scarce, so a face with few such sites can seem as reactive as one with many. Steps, grain boundaries, dirt, later reactions, the precursor's decomposition in the gas and the growth of nuclei are left out, so a ratio of first steps' rates isn't a film's selectivity. This method's transition states missed our check against measurements: r²SCAN+rVV10 put 18 of 19, mostly of small molecules on silicon and metals, lower against the gas than experiments do, and was off by 0.38 eV on average (76% of their mean size, or 3.7 decades in a rate at 250 °C), and rev-vdW-DF2 by 0.30 eV (59%). A second check judged r²SCAN+rVV10's mean errors by pass marks that we fixed beforehand. Its measurements are mostly of small molecules, and its desorptions mostly of weakly bound ones, near 200 K. The 55 free-energy barriers to desorption from metals were 22% off, mostly too high, which passes, but is no better than guessing one value for all (rev-vdW-DF2 was 30% off, mostly too low, and misses). Without Au and Ag r²SCAN+rVV10's error is 32%, which would miss. The 31 on bare oxides and graphite were 18% off, which passes (rev-vdW-DF2 was 29% off, and misses). The 20 prefactors of desorption were 1.5 decades off, mostly too high, which only just passes, but is no better than guessing one value for all. The 16 free-energy barriers to a first reaction on metals were 26% off, mostly too low, which misses (rev-vdW-DF2 was 26% off, mostly too low, and misses). The 14 free-energy barriers to a layer's decomposition on metals were 51% off, mostly too high, which misses, and is no better than guessing one value for all (rev-vdW-DF2 was 50% off, and misses). The worst was four times too high, in a perfect layer that left its fragments no free site, and 3 more layers gave no value. The 10 chances that a precursor reacts at a collision were 4.2 decades off, too high in 8, which misses, and is no better than guessing one value for all (rev-vdW-DF2 was 4.0 decades off, too high in 8, and misses). About half of those references are our estimates from the dose that saturates a face, whereas the calculation is for its best site. The 12 chances that H₂ or CH₄ reacts at a collision with a metal were 1.6 decades off, too high in 12, which passes (rev-vdW-DF2 was 1.0 decades off, too high in 10, and passes). The 43 full layers' densities were 27% off, which misses. On metals the outcome was right for 42 of 43 molecules that react on heating, and 18 of 27 that leave whole, which misses. Another 5 of its slowest cases hadn't ended. No rate was checked for a precursor of Mo, Ru or Hf, on a native oxide, or for any precursor on a layer. The Si₃N₄ slab isn't in its lowest form. The values here count from the slab as it was prepared, unless they say otherwise.", "definitions": "Energies are electronic ones, in eV, with no zero-point term. A binding energy, a top and a reaction energy count from the surface and the molecule apart, and are negative where they lie lower. A reaction's top is its highest saddle, or what stands in for one, and its products may lie higher still. Its barrier is that top above the whole molecule's bound state, as it's given. No barrier was searched between that state and the gas or a path's start, so the desorption barrier is taken as the binding's size. A reaction's values are those of the site where its path was followed, and its product may lie lower at another. A table of the fastest reaction's rates takes each method's own fastest at each temperature. Where an earlier saddle is given, though, it does lie between the gas and the bound state, and the top is the highest after it. But on a layer each reaction's way in from the gas was followed too, and gives the top where it's the harder step. A layer's loss counts from the intact layer, with any co-reactant apart. It's that of one of the better-held molecules, so a weaker one may go sooner, and the last ones later. A method that has no value for it is given r²SCAN+rVV10's in the fates. Those and the uptakes are a freshly dosed layer's, before any co-reactant. A star marks what is bound to the surface, and ·H a molecule or ligand that has taken up a hydrogen.", "rates": {"about": "Rates are by transition-state theory, from each named method's energies on r²SCAN+rVV10's structures, with a value for each temperature. The spread is the range of the methods' logarithms. rev-vdW-DF2 and optB88-vdW are close kin, so their agreement shows little. Gases are ideal, with their translation, rigid rotation, symmetry number and spin. Calculated vibrations are r²SCAN+rVV10's harmonic ones, of the whole molecule and of the surface's light atoms that it engages. A small imaginary one counts as real, and any under 50 cm⁻¹ is raised to that. Estimated vibrations come from a rule of ours, which turns a gas's rigid motions into soft vibrations and is fitted to calculated ones, so their prefactors are only typical ones. On 919 calculated states, most of them outside that fit, it misses the free energy's thermal part by 12% on average (about 13-fold in a rate at 280 °C), and by far more with bulky ligands, so it's shifted to match a like calculated state where there is one. For a bulky precursor that is bonded or reacting on an insulator's layer, that shift instead comes from fits of ours to how tightly its structure is held, made on about 4,000 calculated states. With each face left out in turn, they miss those states' thermal part by 5% on average (about threefold in a rate at 250 °C). They're less sure in the most crowded states, and at a top that is no saddle. On a conductor's layer the same fits are used, and are less sure, since they were made on insulators. They're corrected there by half of their mean miss on the clean face, for that precursor or else for others. Every site is taken to cover 0.2 nm², to match the calculated one, to ignore its neighbours and to trap each molecule that strikes it while it's empty. Desorption follows from that by detailed balance. Where an earlier saddle lies between the gas and the bound molecule, desorption has to cross that too. “At once” marks a constant over kT/h, about 10¹³ s⁻¹, where this theory fails and no spread is given. A reaction's rate is how fast an unreacted site is converted for good, if that were its only reaction. A product can fall back until its by-product leaves, or until a further step uses it up, which is assumed to take a second. Only the time that a site spends unreacted is counted, so a rate can exceed that step's. A layer's group that leaves as a molecule counts as lost only once it's in the gas. An H atom that splits off an arriving molecule on a metal is assumed not to return. The rate includes the wait for a molecule, so it can't exceed the collisions, and methods that all reach that limit may still differ on the barrier. Tunnelling, other conformers and a weakly bound molecule's free gliding are left out, so the spread isn't the whole error. These are single steps on an ideal face, and not rates of growth.", "celsius": [150, 250, 350], "pressures_Pa": {"precursor": 10, "inhibitor": 100}}, "surfaces": {"W(110)": {"is": "bare W(110)", "work_function_eV": {"r²SCAN+rVV10": 4.99}}, "Si₃N₄": {"is": "amorphous Si₃N₄ with 4.3 NH₂ and 4.3 NH per nm²", "note": "This is one patch of 1.2 nm² of one glass, whose sites differ from each other and from other patches'. Its top has tetrahedra that share an edge, which may be unusually reactive.", "slab's_band_edges_from_the_vacuum_eV": {"r²SCAN+rVV10": {"highest_filled": -4.53, "lowest_empty": -0.76}, "HSE06-D3(BJ)": {"highest_filled": -5.15, "lowest_empty": -0.75}}}}, "precursor_on_the_clean_surfaces": {"W(110)": {"cell": "1.13 nm², 64 atoms before the gas, 3×3 k-points and 510 eV", "whole_molecule": {"held_by": "3 bonds between its Hf and the face's W and 3 bonds between its N and the face's W", "shortest_distances_Å": {"its Hf to the face's W": 2.97, "its N to the face's W": 2.3}, "its_most_stretched_bond": "Hf–N, by 7%", "bader_charge_of_the_bound_molecule_e": -0.37, "binding_energy_eV": {"r²SCAN+rVV10": -4.02, "rev-vdW-DF2": -3.41, "optB88-vdW": -3.36, "spread": "0.66 eV (16%)"}, "vibrations": "calculated", "desorption": {"log10_prefactor_per_second_at_250_C": 23.8, "log10_rate_constant_per_second": {"r²SCAN+rVV10": [-23.7, -14.6, -8.5], "rev-vdW-DF2": [-16.6, -8.8, -3.6], "optB88-vdW": [-15.9, -8.3, -3.2], "spread": [7.8, 6.3, 5.3]}}}, "fastest_reaction_by_r²SCAN+rVV10_at_250_C": {"equation": "Hf(NMe₂)₄ → C₈H₂₃HfN₄* + H*, by C–H scission", "sort": "scission of one of its C–H bonds", "lengths_at_its_top_Å": {"C–H, parting": 1.48}, "bader_charge_of_the_gas's_atoms_at_its_end_e": -1.24, "barrier_eV": {"r²SCAN+rVV10": 0.4, "rev-vdW-DF2": 0.37, "optB88-vdW": 0.44, "spread": "0.07 eV (18%)"}, "top_eV": {"r²SCAN+rVV10": -3.62, "rev-vdW-DF2": -3.04, "optB88-vdW": -2.92, "spread": "0.70 eV (19%)"}, "reaction_energy_eV": {"r²SCAN+rVV10": -4.89, "rev-vdW-DF2": -4.13, "optB88-vdW": -3.96, "spread": "0.93 eV (19%)"}, "vibrations": "calculated", "log10_prefactor_per_second_at_250_C": 13.2}, "log10_rate_of_the_fastest_reaction_per_site_per_second": {"r²SCAN+rVV10": [4.1, 4.1, 4.0], "rev-vdW-DF2": [4.1, 4.1, 4.0], "optB88-vdW": [4.1, 4.1, 4.0], "spread": [0.0, 0.0, 0.0]}, "other_reactions": [{"equation": "Hf(NMe₂)₄ → Hf(NMe₂)₃* + NMe₂*", "doubts": ["Some of these results are doubtful; see the notes after them."], "r²SCAN+rVV10": {"reaction_energy_eV": -4.24}, "notes_on_the_results": {"doubts": ["At 250 °C its product mostly falls back.", "One of its bonds parts where no saddle was located, so its saddle is that of another stage."]}}]}, "Si₃N₄": {"cell": "1.16 nm², 105 atoms before the gas, 1×1 k-points and 510 eV", "doubts": ["Some of these results are doubtful; see the notes after them."], "whole_molecule": {"held_by": "1 bond between its N and the face's Si and 2 bonds between its Hf and the face's N", "shortest_distances_Å": {"its N to the face's Si": 1.94, "its Hf to the face's N": 2.43}, "its_most_stretched_bond": "Hf–N, by 20%", "bader_charge_of_the_bound_molecule_e": -0.08, "binding_energy_eV": {"r²SCAN+rVV10": -1.25, "rev-vdW-DF2": -0.98, "optB88-vdW": -1.29, "HSE06-D3(BJ)": -1.34, "ωB97M-V": -1.46, "spread": "0.48 eV (38%)"}, "vibrations": "calculated", "desorption": {"log10_prefactor_per_second_at_250_C": 23.6, "log10_rate_constant_per_second": {"r²SCAN+rVV10": [10.5, 13.0, "at once"], "rev-vdW-DF2": ["at once", "at once", "at once"], "optB88-vdW": [9.9, 12.6, "at once"], "HSE06-D3(BJ)": [9.3, 12.1, "at once"], "ωB97M-V": [7.9, 10.9, 13.0]}}}, "fastest_reaction_by_r²SCAN+rVV10_at_250_C": {"equation": "N–H* + Hf(NMe₂)₄ → N–Hf(NMe₂)₃* + HNMe₂", "doubts": ["Some of these results are doubtful; see the notes after them."], "sort": "exchange of its NMe₂ with the face's N–H", "lengths_at_its_top_Å": {"N–H, parting": 1.32, "H–N, forming": 1.27, "Hf–N, forming": 2.56}, "barrier_eV": {"r²SCAN+rVV10": 0.34, "rev-vdW-DF2": 0.35, "optB88-vdW": 0.35, "HSE06-D3(BJ)": 0.41, "ωB97M-V": 0.47, "spread": "0.13 eV (38%)"}, "top_eV": {"r²SCAN+rVV10": -0.91, "rev-vdW-DF2": -0.63, "optB88-vdW": -0.94, "HSE06-D3(BJ)": -0.93, "ωB97M-V": -0.99, "spread": "0.36 eV (40%)"}, "reaction_energy_with_the_by_product_in_the_gas_eV": {"r²SCAN+rVV10": -0.33, "rev-vdW-DF2": -0.21, "optB88-vdW": -0.4, "HSE06-D3(BJ)": -0.52, "ωB97M-V": -0.39, "spread": "0.31 eV (94%)"}, "the_same_with_the_product_settled_to_a_lower_form_which_the_rates_do_not_use_eV": {"r²SCAN+rVV10": -1.11, "rev-vdW-DF2": -0.92, "optB88-vdW": -1.14, "HSE06-D3(BJ)": -1.28, "ωB97M-V": -1.27, "spread": "0.36 eV (32%)"}, "desorption_barrier_of_the_by_product_eV": {"r²SCAN+rVV10": 0.65, "rev-vdW-DF2": 0.51, "optB88-vdW": 0.64, "HSE06-D3(BJ)": 0.53, "ωB97M-V": 0.73, "spread": "0.22 eV (34%)"}, "vibrations": "calculated", "log10_prefactor_per_second_at_250_C": 13.1, "notes_on_the_results": {"doubts": ["A neighbouring proton served, and at the path's end its group hasn't got the reacting group's own in return.", "On its path the molecule comes near its periodic image, so the values include that contact."]}}, "log10_rate_of_the_fastest_reaction_per_site_per_second": {"r²SCAN+rVV10": [3.3, 1.8, 0.5], "rev-vdW-DF2": [0.6, -0.8, -1.7], "optB88-vdW": [3.8, 2.1, 0.8], "HSE06-D3(BJ)": [3.8, 2.1, 0.7], "ωB97M-V": [3.9, 2.6, 1.1], "spread": [3.3, 3.4, 2.8]}, "other_reactions": [{"equation": "Hf(NMe₂)₄ → HfC₈H₂₄N₄*, with new covalent bonds, with further changes of bonds", "doubts": ["Some of these results are doubtful; see the notes after them."], "r²SCAN+rVV10": {"reaction_energy_eV": -2.14}, "notes_on_the_results": {"doubts": ["Bonds other than its own changed too, and the energies include that.", "Its reaction energy is that of a lower form of the product, to which no way was calculated."]}}], "notes_on_the_results": {"doubts": ["The bound molecule has a bond far longer than in the gas (Hf–N, by 20%), so it's only loosely called whole."]}}}, "inhibitor_on_the_clean_surfaces": {"W(110)": {"cell": "1.13 nm², 64 atoms before the gas, 3×3 k-points and 510 eV", "whole_molecule": {"held_by": "2 bonds between its Cl and the face's W", "shortest_distances_Å": {"its Cl to the face's W": 2.73}, "bader_charge_of_the_bound_molecule_e": -0.06, "binding_energy_eV": {"r²SCAN+rVV10": -0.84, "rev-vdW-DF2": -0.68, "optB88-vdW": -0.72, "spread": "0.16 eV (19%)"}, "vibrations": "calculated", "desorption": {"log10_prefactor_per_second_at_250_C": 16.3, "log10_rate_constant_per_second": {"r²SCAN+rVV10": [7.4, 9.2, 10.3], "rev-vdW-DF2": [9.3, 10.7, 11.6], "optB88-vdW": [8.8, 10.2, 11.2], "spread": [1.9, 1.5, 1.3]}}}, "fastest_reaction_by_r²SCAN+rVV10_at_250_C": {"equation": "SiMe₂Cl₂ → SiC₂H₆* + Cl* + Cl*, in which further bonds part too", "doubts": ["Some of these results are doubtful; see the notes after them."], "sort": "scission of its Si–Cl bond", "lengths_at_its_top_Å": {"Si–Cl, parting": 2.16}, "bader_charge_of_the_gas's_atoms_at_its_end_e": -1.5, "barrier_eV": {"r²SCAN+rVV10": 0.39, "rev-vdW-DF2": 0.38, "optB88-vdW": 0.43, "spread": "0.05 eV (13%)"}, "top_eV": {"r²SCAN+rVV10": -0.45, "rev-vdW-DF2": -0.31, "optB88-vdW": -0.3, "spread": "0.15 eV (33%)"}, "reaction_energy_eV": {"r²SCAN+rVV10": -3.67, "rev-vdW-DF2": -3.18, "optB88-vdW": -2.98, "spread": "0.69 eV (19%)"}, "vibrations": "calculated", "log10_prefactor_per_second_at_250_C": 12.1, "notes_on_the_results": {"doubts": ["Bonds other than its own changed too, and the energies include that.", "Its reaction energy is that of a lower form of the product, to which no way was calculated."]}}, "log10_rate_of_the_fastest_reaction_per_site_per_second": {"r²SCAN+rVV10": [5.1, 4.5, 4.0], "rev-vdW-DF2": [3.8, 3.2, 2.9], "optB88-vdW": [3.7, 3.1, 2.8], "spread": [1.4, 1.4, 1.2]}, "other_reactions": [{"equation": "SiMe₂Cl₂ → SiC₂H₆* + Cl* + Cl*", "doubts": ["Some of these results are doubtful; see the notes after them."], "r²SCAN+rVV10": {"reaction_energy_eV": -3.71}, "notes_on_the_results": {"doubts": ["Its reaction energy is that of a lower form of the product, to which no way was calculated."]}}]}, "Si₃N₄": {"cell": "1.16 nm², 105 atoms before the gas, 1×1 k-points and 510 eV", "whole_molecule": {"held_by": "1 bond between its Si and the face's N and 4 hydrogen bonds between its Cl and the face's H", "shortest_distances_Å": {"its Si to the face's N": 1.84, "its Cl to the face's H": 2.4}, "its_most_stretched_bond": "Si–Cl, by 15%", "bader_charge_of_the_bound_molecule_e": -0.04, "binding_energy_eV": {"r²SCAN+rVV10": -0.58, "rev-vdW-DF2": -0.52, "optB88-vdW": -0.68, "HSE06-D3(BJ)": -0.78, "ωB97M-V": -0.69, "spread": "0.26 eV (45%)"}, "vibrations": "calculated", "desorption": {"log10_prefactor_per_second_at_250_C": 12.4, "log10_rate_constant_per_second": {"r²SCAN+rVV10": [5.2, 6.6, 7.5], "rev-vdW-DF2": [5.5, 6.8, 7.7], "optB88-vdW": [5.6, 6.9, 7.8], "HSE06-D3(BJ)": [4.6, 6.1, 7.1], "ωB97M-V": [4.8, 6.3, 7.2], "spread": [1.0, 0.8, 0.7]}}}, "fastest_reaction_by_r²SCAN+rVV10_at_250_C": {"equation": "N–H* + SiMe₂Cl₂ → N–SiMe₂Cl* + HCl", "sort": "exchange of its Cl with the face's N–H", "lengths_at_its_top_Å": {"N–H, parting": 1.44, "Si–Cl, parting": 3.31, "Si–N, forming": 1.74}, "earlier_saddle_on_the_way_to_the_bound_molecule_eV": {"r²SCAN+rVV10": 0.03, "rev-vdW-DF2": 0.06, "optB88-vdW": -0.1, "HSE06-D3(BJ)": -0.12, "ωB97M-V": -0.05, "spread": "0.18 eV"}, "barrier_eV": {"r²SCAN+rVV10": 0.41, "rev-vdW-DF2": 0.4, "optB88-vdW": 0.4, "HSE06-D3(BJ)": 0.46, "ωB97M-V": 0.56, "spread": "0.16 eV (39%)"}, "top_eV": {"r²SCAN+rVV10": -0.16, "rev-vdW-DF2": -0.12, "optB88-vdW": -0.28, "HSE06-D3(BJ)": -0.32, "ωB97M-V": -0.13, "spread": "0.20 eV (125%)"}, "reaction_energy_with_the_by_product_in_the_gas_eV": {"r²SCAN+rVV10": -0.2, "rev-vdW-DF2": -0.2, "optB88-vdW": -0.33, "HSE06-D3(BJ)": -0.39, "ωB97M-V": -0.32, "spread": "0.19 eV (95%)"}, "desorption_barrier_of_the_by_product_eV": {"r²SCAN+rVV10": 1.05, "rev-vdW-DF2": 0.95, "optB88-vdW": 1.01, "HSE06-D3(BJ)": 1.12, "ωB97M-V": 1.0, "spread": "0.17 eV (16%)"}, "vibrations": "calculated and estimated", "log10_prefactor_per_second_at_250_C": 13.5, "notes_on_the_results": {"doubts": ["Bonds other than its own changed too, and the energies include that.", "The bound molecule, or a like form of it, lies on its path, past a saddle at +0.03 eV in r²SCAN+rVV10. That saddle counts in the rate from the gas and in desorption, though another way in might be lower. The top that is given is the highest after it, and its vibrations are estimated.", "At its path's end the HCl has given its proton to another atom, so its desorption energy includes its forming again."]}}, "log10_rate_of_the_fastest_reaction_per_site_per_second": {"r²SCAN+rVV10": [-1.4, -1.1, -0.9], "rev-vdW-DF2": [-1.7, -1.3, -1.1], "optB88-vdW": [0.3, 0.2, 0.2], "HSE06-D3(BJ)": [0.5, 0.4, 0.4], "ωB97M-V": [-0.4, -0.3, -0.2], "spread": [2.2, 1.7, 1.5]}, "other_reactions": [{"equation": "SiMe₂Cl₂ → SiC₂H₆Cl* + Cl*", "r²SCAN+rVV10": {"reaction_energy_eV": -0.83}, "notes_on_the_results": {"doubts": ["At 250 °C its product mostly falls back."]}}]}}, "inhibitor_layers": {"W(110)": {"form": "a layer of SiC₂H₆ and Cl from SiMe₂Cl₂, held by Si–W bonds (SiMe₂Cl₂ → SiC₂H₆* + 2 Cl*)", "doubts": ["Some of these results are doubtful; see the notes after them."], "molecules_in_the_cell": 3, "molecules_per_nm2": 2.0, "height_Å": 4.5, "bonds_to_the_face_of_its_largest_fragment": {"Si–W": {"for_each_molecule": 3.0, "mean_Å": 2.66}, "C–W": {"for_each_molecule": 0.3, "mean_Å": 2.61}}, "share_of_the_face_hidden_from_above": 0.83, "widest_opening_from_above_Å": 2.4, "widest_opening_with_one_missing_Å": 4.2, "energy_of_adding_the_first_eV": {"r²SCAN+rVV10": -3.56, "rev-vdW-DF2": -3.16, "optB88-vdW": -3.0, "spread": "0.56 eV (16%)"}, "loss_by_heat": {"equation": "C₂H₆Si* → CH₃* + CH₃Si*", "doubts": ["Only the scission of one of each molecule's Si–C bonds was searched. Its other bonds may part far sooner.", "Some of these results are doubtful; see the notes after them."], "top_eV": {"r²SCAN+rVV10": 0.43, "rev-vdW-DF2": 0.37, "optB88-vdW": 0.36, "spread": "0.07 eV (16%)"}, "reaction_energy_eV": {"r²SCAN+rVV10": -0.12, "rev-vdW-DF2": -0.08, "optB88-vdW": -0.06, "spread": "0.06 eV (50%)"}, "vibrations": "calculated and estimated", "log10_rate_of_crossing_its_top_per_molecule_per_second": {"r²SCAN+rVV10": [8.1, 9.1, 9.8], "rev-vdW-DF2": [8.8, 9.7, 10.2], "optB88-vdW": [8.9, 9.7, 10.3], "spread": [0.8, 0.6, 0.5]}, "notes_on_the_results": {"doubts": ["By r²SCAN+rVV10 at 250 °C its product mostly falls back, so its rate of crossing is an upper limit on its decomposing by this path.", "In C₂H₆Si* → CH₃* + CH₃Si* nothing was followed to the gas. Its products lie where the path ended, which may be far above their lowest places. So the molecule may decompose nearly as fast as it crosses that top."]}}, "notes_on_the_results": {"doubts": ["The program warned of the cell with 2 molecules (density in vacuum).", "The program warned of the cell with 3 molecules (density in vacuum).", "The program warned of the cell with 4 molecules (density in vacuum).", "The program warned of the layer with a hole (density in vacuum)."]}}, "Si₃N₄": {"form": "a layer of SiC₂H₆Cl from SiMe₂Cl₂, held by Si–N bonds, in place of some of the face's H (SiMe₂Cl₂ + H* → SiC₂H₆Cl* + HCl)", "molecules_in_the_cell": 3, "molecules_per_nm2": 2.6, "height_Å": 3.3, "bonds_to_the_face": {"Si–N": {"for_each_molecule": 1.0, "mean_Å": 1.71}}, "share_of_the_face_hidden_from_above": 0.76, "widest_opening_from_above_Å": 4.3, "widest_opening_with_one_missing_Å": 4.8, "face's_protons_left_in_the_cell": {"N–H": 12}, "energy_of_adding_the_first_eV": {"r²SCAN+rVV10": -0.2, "rev-vdW-DF2": -0.19, "optB88-vdW": -0.33, "HSE06-D3(BJ)": -0.38, "ωB97M-V": -0.32, "spread": "0.19 eV (95%)"}, "loss_by_heat": {"equation": "C₂H₇ClNSi* + H* → C₂H₈ClNSi", "doubts": ["Some of these results are doubtful; see the notes after them."], "top_eV": {"rev-vdW-DF2": 2.25, "optB88-vdW": 2.33, "ωB97M-V": 2.58}, "reaction_energy_with_the_by_product_in_the_gas_eV": {"r²SCAN+rVV10": 3.49, "rev-vdW-DF2": 3.16, "optB88-vdW": 3.45, "HSE06-D3(BJ)": 3.7, "ωB97M-V": 3.75, "spread": "0.59 eV (17%)"}, "vibrations": "calculated", "log10_rate_per_molecule_per_second": {"r²SCAN+rVV10": [-21.2, -13.5, -8.3], "rev-vdW-DF2": [-17.4, -10.4, -5.7], "optB88-vdW": [-20.8, -13.1, -8.0], "HSE06-D3(BJ)": [-23.8, -15.6, -10.1], "ωB97M-V": [-24.4, -16.1, -10.4], "spread": [7.0, 5.7, 4.7]}, "notes_on_the_results": {"doubts": ["The layer is crowded, in that its weakest molecule gains 0.4 eV less than a lone one in r²SCAN+rVV10. Any one molecule's loss can relieve that, so a fast loss may only thin the layer."]}}}}, "precursor_on_a_full_layer": {"W(110)": {"note": "These take the layer as given, though r²SCAN+rVV10 doesn't show it to stay at 150 or 250 or 350 °C.", "cell": "1.48 nm², with 117 atoms in the slab and its layer, 2×2 k-points and a cutoff of 510 eV", "doubts": ["Some of these results are doubtful; see the notes after them."], "whole_molecule": {"held_by": "no bond or hydrogen bond, going by distances", "shortest_distances_Å": {"its H to the face's W": 2.26}, "height_of_its_Hf_above_the_undisturbed_layer's_highest_heavy_atom_Å": 2.0, "bader_charge_of_the_bound_molecule_e": 0.05, "binding_energy_eV": {"r²SCAN+rVV10": -0.86, "rev-vdW-DF2": -0.64, "optB88-vdW": -0.92, "spread": "0.28 eV (33%)"}, "vibrations": "estimated", "desorption": {"log10_prefactor_per_second_at_250_C": 19.1, "log10_rate_constant_per_second": {"r²SCAN+rVV10": [10.2, 11.9, 13.1], "rev-vdW-DF2": [12.8, "at once", "at once"], "optB88-vdW": [9.5, 11.4, 12.6], "spread": [3.3, null, null]}}}, "fastest_reaction_by_r²SCAN+rVV10_at_250_C": {"equation": "Hf(NMe₂)₄ → C₈H₂₃HfN₄* + H*, by C–H scission", "doubts": ["Some of these results are doubtful; see the notes after them."], "sort": "scission of one of its C–H bonds", "lengths_at_its_top_Å": {"C–H, parting": 1.65}, "barrier_eV": {"r²SCAN+rVV10": 0.53, "rev-vdW-DF2": 0.54, "optB88-vdW": 0.58, "spread": "0.05 eV (9%)"}, "top_eV": {"r²SCAN+rVV10": -0.33, "rev-vdW-DF2": -0.1, "optB88-vdW": -0.34, "spread": "0.24 eV (73%)"}, "reaction_energy_eV": {"r²SCAN+rVV10": -0.99, "rev-vdW-DF2": -0.67, "optB88-vdW": -0.84, "spread": "0.32 eV (32%)"}, "vibrations": "estimated", "log10_prefactor_per_second_at_250_C": 11.7, "notes_on_the_results": {"doubts": ["By r²SCAN+rVV10 at 250 °C its H could return within a second, so its rate holds only if that H is carried off.", "The search moved inhibitors by up to 1.8 Å across the face, and the energies include that. No barrier to those moves was calculated, so the layer may block more than this shows."]}}, "log10_rate_of_the_fastest_reaction_per_site_per_second": {"r²SCAN+rVV10": [1.3, 0.3, -0.3], "rev-vdW-DF2": [-1.5, -1.9, -2.1], "optB88-vdW": [1.4, 0.4, -0.2], "spread": [2.9, 2.3, 1.9]}, "other_reactions": [{"equation": "Hf(NMe₂)₄ → Hf(NMe₂)₃* + NMe₂*", "doubts": ["Some of these results are doubtful; see the notes after them."], "r²SCAN+rVV10": {"reaction_energy_eV": -1.01}, "notes_on_the_results": {"doubts": ["At 250 °C its product mostly falls back.", "The search moved inhibitors by up to 1.8 Å across the face, and the energies include that. No barrier to those moves was calculated, so the layer may block more than this shows."]}}], "notes_on_the_results": {"doubts": ["The search moved inhibitors by up to 1.6 Å across the face, and the energies include that. No barrier to those moves was calculated, so the layer may block more than this shows."]}}, "Si₃N₄": {"cell": "1.16 nm², with 132 atoms in the slab and its layer, 1×1 k-points and a cutoff of 510 eV", "not_searched": ["The clean face's reaction Hf(NMe₂)₄ → HfC₈H₂₄N₄*, with new covalent bonds, with further changes of bonds wasn't searched here."], "whole_molecule": {"held_by": "no bond or hydrogen bond, going by distances", "shortest_distances_Å": {"its H to an inhibitor's H": 2.15}, "height_of_its_Hf_above_the_undisturbed_layer's_highest_heavy_atom_Å": 2.8, "bader_charge_of_the_bound_molecule_e": 0.01, "binding_energy_eV": {"r²SCAN+rVV10": -0.77, "rev-vdW-DF2": -0.68, "optB88-vdW": -1.02, "HSE06-D3(BJ)": -0.82, "ωB97M-V": -0.88, "spread": "0.34 eV (44%)"}, "vibrations": "estimated", "desorption": {"log10_prefactor_per_second_at_250_C": 19.1, "log10_rate_constant_per_second": {"r²SCAN+rVV10": [11.3, 12.8, "at once"], "rev-vdW-DF2": [12.4, "at once", "at once"], "optB88-vdW": [8.2, 10.3, 11.7], "HSE06-D3(BJ)": [10.6, 12.3, "at once"], "ωB97M-V": [9.9, 11.7, 12.9], "spread": [4.2, null, null]}}}, "fastest_reaction_by_r²SCAN+rVV10_at_250_C": {"equation": "N–H* + Hf(NMe₂)₄ → N–Hf(NMe₂)₃* + HNMe₂", "sort": "exchange of its NMe₂ with the face's N–H", "lengths_at_its_top_Å": {"N–H, parting": 2.03, "H–N, forming": 1.04, "Hf–N, forming": 3.02}, "barrier_eV": {"r²SCAN+rVV10": 1.78, "rev-vdW-DF2": 1.93, "optB88-vdW": 1.88, "HSE06-D3(BJ)": 1.92, "ωB97M-V": 1.67, "spread": "0.26 eV (15%)"}, "top_eV": {"r²SCAN+rVV10": 1.01, "rev-vdW-DF2": 1.25, "optB88-vdW": 0.86, "HSE06-D3(BJ)": 1.1, "ωB97M-V": 0.79, "spread": "0.46 eV (46%)"}, "reaction_energy_with_the_by_product_in_the_gas_eV": {"r²SCAN+rVV10": 0.33, "rev-vdW-DF2": 0.54, "optB88-vdW": 0.25, "HSE06-D3(BJ)": 0.29, "ωB97M-V": 0.13, "spread": "0.41 eV (124%)"}, "desorption_barrier_of_the_by_product_eV": "The products lie under 0.1 eV higher apart than where the path ended, which may be a strained state.", "vibrations": "estimated", "log10_prefactor_per_second_at_250_C": 8.7}, "log10_rate_of_the_fastest_reaction_per_site_per_second": {"r²SCAN+rVV10": [-20.9, -18.1, -16.3], "rev-vdW-DF2": [-23.9, -20.8, -18.6], "optB88-vdW": [-19.2, -17.0, -15.4], "HSE06-D3(BJ)": [-21.9, -19.0, -16.9], "ωB97M-V": [-18.3, -16.0, -14.5], "spread": [5.6, 4.8, 4.1]}}}, "precursor_on_a_layer_with_one_molecule_missing": {"W(110)": {"note": "These take the layer as given, though r²SCAN+rVV10 doesn't show it to stay at 150 or 250 or 350 °C.", "cell": "1.48 nm², with 106 atoms in the slab and its layer, 2×2 k-points and a cutoff of 510 eV", "not_searched": ["No further reaction was searched, since in the learned potential the precursor reacts freely with the face itself."], "whole_molecule": {"held_by": "no bond or hydrogen bond, going by distances", "shortest_distances_Å": {"its H to the face's W": 2.21}, "height_of_its_Hf_above_the_undisturbed_layer's_highest_heavy_atom_Å": 1.6, "bader_charge_of_the_bound_molecule_e": 0.06, "binding_energy_eV": {"r²SCAN+rVV10": -1.1, "rev-vdW-DF2": -0.86, "optB88-vdW": -1.12, "spread": "0.26 eV (24%)"}, "vibrations": "estimated", "desorption": {"log10_prefactor_per_second_at_250_C": 19.1, "log10_rate_constant_per_second": {"r²SCAN+rVV10": [7.3, 9.6, 11.1], "rev-vdW-DF2": [10.2, 11.9, 13.1], "optB88-vdW": [7.1, 9.4, 10.9], "spread": [3.1, 2.5, 2.2]}}}, "fastest_reaction_by_r²SCAN+rVV10_at_250_C": {"equation": "Hf(NMe₂)₄ → C₈H₂₃HfN₄* + H*, by C–H scission", "doubts": ["Some of these results are doubtful; see the notes after them."], "sort": "scission of one of its C–H bonds", "lengths_at_its_top_Å": {"C–H, parting": 1.63}, "barrier_eV": {"r²SCAN+rVV10": 0.37, "rev-vdW-DF2": 0.38, "optB88-vdW": 0.4, "spread": "0.03 eV (8%)"}, "top_eV": {"r²SCAN+rVV10": -0.73, "rev-vdW-DF2": -0.48, "optB88-vdW": -0.72, "spread": "0.25 eV (34%)"}, "reaction_energy_eV": {"r²SCAN+rVV10": -1.03, "rev-vdW-DF2": -0.71, "optB88-vdW": -0.99, "spread": "0.32 eV (31%)"}, "vibrations": "estimated", "log10_prefactor_per_second_at_250_C": 11.9, "notes_on_the_results": {"doubts": ["By r²SCAN+rVV10 at 250 °C its H could return within a second, so its rate holds only if that H is carried off."]}}, "log10_rate_of_the_fastest_reaction_per_site_per_second": {"r²SCAN+rVV10": [4.1, 3.9, 3.1], "rev-vdW-DF2": [3.2, 2.0, 1.2], "optB88-vdW": [4.1, 3.9, 3.0], "spread": [0.9, 1.9, 1.9]}}, "Si₃N₄": {"cell": "1.16 nm², with 123 atoms in the slab and its layer, 1×1 k-points and a cutoff of 510 eV", "not_searched": ["The clean face's reaction Hf(NMe₂)₄ → HfC₈H₂₄N₄*, with new covalent bonds, with further changes of bonds wasn't searched here."], "whole_molecule": {"held_by": "hydrogen bonding of its N to the face's H", "shortest_distances_Å": {"its N to the face's H": 2.31}, "height_of_its_Hf_above_the_undisturbed_layer's_highest_heavy_atom_Å": 2.0, "bader_charge_of_the_bound_molecule_e": 0.01, "binding_energy_eV": {"r²SCAN+rVV10": -0.89, "rev-vdW-DF2": -0.77, "optB88-vdW": -1.13, "HSE06-D3(BJ)": -0.97, "ωB97M-V": -1.02, "spread": "0.36 eV (40%)"}, "vibrations": "estimated", "desorption": {"log10_prefactor_per_second_at_250_C": 19.1, "log10_rate_constant_per_second": {"r²SCAN+rVV10": [9.8, 11.6, 12.8], "rev-vdW-DF2": [11.2, 12.8, "at once"], "optB88-vdW": [6.9, 9.3, 10.8], "HSE06-D3(BJ)": [8.8, 10.8, 12.1], "ωB97M-V": [8.3, 10.4, 11.8], "spread": [4.3, 3.5, null]}}}, "fastest_reaction_by_r²SCAN+rVV10_at_250_C": {"equation": "N–H* + Hf(NMe₂)₄ → N–Hf(NMe₂)₃* + HNMe₂", "sort": "exchange of its NMe₂ with the face's N–H", "lengths_at_its_top_Å": {"N–H, parting": 1.29, "H–N, forming": 1.33, "Hf–N, forming": 2.45}, "barrier_eV": {"r²SCAN+rVV10": 0.92, "rev-vdW-DF2": 1.08, "optB88-vdW": 1.07, "HSE06-D3(BJ)": 1.07, "ωB97M-V": 0.95, "spread": "0.16 eV (17%)"}, "top_eV": {"r²SCAN+rVV10": 0.03, "rev-vdW-DF2": 0.31, "optB88-vdW": -0.07, "HSE06-D3(BJ)": 0.1, "ωB97M-V": -0.07, "spread": "0.38 eV"}, "reaction_energy_with_the_by_product_in_the_gas_eV": {"r²SCAN+rVV10": -0.63, "rev-vdW-DF2": -0.41, "optB88-vdW": -0.7, "HSE06-D3(BJ)": -0.76, "ωB97M-V": -0.83, "spread": "0.42 eV (67%)"}, "desorption_barrier_of_the_by_product_eV": {"r²SCAN+rVV10": 0.39, "rev-vdW-DF2": 0.32, "optB88-vdW": 0.5, "HSE06-D3(BJ)": 0.31, "ωB97M-V": 0.47, "spread": "0.19 eV (49%)"}, "vibrations": "calculated and estimated", "log10_prefactor_per_second_at_250_C": 9.1}, "log10_rate_of_the_fastest_reaction_per_site_per_second": {"r²SCAN+rVV10": [-6.6, -6.5, -6.5], "rev-vdW-DF2": [-10.0, -9.3, -8.8], "optB88-vdW": [-5.5, -5.6, -5.7], "HSE06-D3(BJ)": [-7.4, -7.2, -7.0], "ωB97M-V": [-5.5, -5.6, -5.7], "spread": [4.5, 3.7, 3.1]}, "other_reactions": [{"equation": "N–[C₂H₆ClSi]* + Hf(NMe₂)₄ → N–Hf(NMe₂)₃* + [C₂H₆ClSi]NMe₂, where the inhibitor's group is in square brackets", "doubts": ["Its way in between the inhibitors wasn't followed all the way from the gas, and may have a higher point.", "Some of these results are doubtful; see the notes after them."], "r²SCAN+rVV10": {"reaction_energy_with_the_by_product_in_the_gas_eV": -0.14}, "notes_on_the_results": {"doubts": ["Its saddle wasn't followed down to the reactants and the products."]}}]}}, "comparison": {"about": "These are calculated steps on ideal slabs, and no forecast of whether or where a film grows, even where the methods agree. A rule that we built on such steps called 22 of 50 published cases of selective deposition rightly (44%), where always saying “no selectivity” gets 25. What follows comes from the same states as the rates above. The precursor's uptake is how often an empty site gains it for at least a second. Where the bound molecule stays that long, every collision is assumed to count, less any that a calculated saddle before that state turns back. Otherwise it's the collisions times the chance of its likeliest reaction that leaves its central atom there. It has a range where a product can fall back or carry that atom off, or where the whole molecule, if it ignored its neighbours, would fill most sites but leaves within a second, as the further step that uses that state up takes a second or no time. Where r²SCAN+rVV10 has a by-product leave within that second, its calculated exit is the further step, and gives no range. By our own criterion the inhibitor stays where a lone molecule takes the layer's form within 100 s at 100 Pa, and then can't return to the gas within a second. A form that loses an H to a metal, or an acidic one to a bare metallic nitride's N or a metal's adsorbed O (whose hop to the metal is assumed), stays instead unless it's over 0.2 eV uphill in free energy, with that H adsorbed or gone as H₂ at 0.1 Pa, and always where we lack the H's energy. The layer is then taken to be complete, unless heat removes one of its molecules, or takes one over the top of a scission on a metal (other than a β hydrogen's), within a second, which may only thin it, and the precursor then has no rate. Nor has it where a form that wouldn't last crosses such a top, or loses one of two fragments other than H, sooner than it returns to the gas. Otherwise, where no form stays the surface is taken to be clean, though a few molecules may still break there, and where only another form does, whose layer wasn't calculated, the precursor has no rate. A layer is full by our own cut-off on what a further molecule gains, and a missing molecule's site is as it was before the inhibitor came. Further bonds, cross-links and reactions of a molecule's leftover ligands are left out, and only a few sorts of loss were searched. A form that has given off a by-product is assumed not to return, though on a hydroxylated oxide it might, by taking a neighbouring OH's proton.", "the_inhibitor's_fate": {"W(110)": {"note": "These leave out a possible way of decomposing, which wasn't searched.", "r²SCAN+rVV10": ["thins or decomposes", "thins or decomposes", "thins or decomposes"], "rev-vdW-DF2": ["thins or decomposes", "thins or decomposes", "thins or decomposes"], "optB88-vdW": ["thins or decomposes", "thins or decomposes", "thins or decomposes"]}, "Si₃N₄": {"r²SCAN+rVV10": ["stays", "stays", "stays"], "rev-vdW-DF2": ["stays", "stays", "stays"], "optB88-vdW": ["stays", "stays", "stays"], "HSE06-D3(BJ)": ["stays", "stays", "stays"], "ωB97M-V": ["stays", "stays", "stays"]}}, "log10_of_the_precursor's_uptake_on_W(110)_over_that_on_Si₃N₄": {"without the inhibitor": {"r²SCAN+rVV10": [0.8, 2.3, 3.5], "rev-vdW-DF2": [3.5, 4.9, 5.8], "optB88-vdW": [0.3, 1.9, 3.3], "spread": [3.2, 3.0, 2.5]}}, "at_250_C": {"the inhibitor": "By r²SCAN+rVV10, on W(110) the inhibitor thins or decomposes, and on Si₃N₄ it stays. On W(110) heat breaks up a better-held molecule of the layer in very roughly 10^-9 s (C₂H₆Si* → CH₃* + CH₃Si*, -0.1 eV), though its fragments may rejoin. What that leaves can differ from the calculated gap. On Si₃N₄ each of its molecules keeps a reactive group on its Si, whose further reactions are left out. On Si₃N₄ no rate is given for the layer's loss by H₂O.", "without the inhibitor": "By r²SCAN+rVV10, on W(110) the precursor binds by 4.0 eV and stays, and is assumed to be taken up at every collision, which is an upper limit, as any barrier on its way in is left out. On Si₃N₄ the precursor is taken up by reacting (N–H* + Hf(NMe₂)₄ → N–Hf(NMe₂)₃* + HNMe₂), at about 10^2 s⁻¹. Its calculated uptake is at least tenfold faster on W(110) by all 3 methods. It's over 1 s⁻¹ on both by r²SCAN+rVV10 and optB88-vdW."}}, "run_times": {"about": "Measured hours of all the calculations that this pair draws on, most of which other records share. A card is a GPU.", "programs": ["dft", "dft", "PET-MAD-S 1.6.0", "simple-dftd3 1.7"], "r²SCAN+rVV10": {"core_hours": 1081.8}, "rev-vdW-DF2": {"core_hours": 153.39}, "optB88-vdW": {"core_hours": 156.92}, "HSE06-D3(BJ)": {"core_hours": 30.5, "card_hours": 0.06}, "ωB97M-V": {"core_hours": 177.38, "card_hours": 0.1}, "searches, and other runs": {"core_hours": 400.12, "card_hours": 0.21}}}